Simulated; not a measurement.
{"formula": "CsRbF3", "space_group": "Cm", "property": "magnetic ground state among collinear orders", "method": {"name": "r²SCAN", "program": "dft", "known_error": "On insulators without a U in our tests, it told rightly whether a magnet has a net moment or is an antiferromagnet in 124 of 135, missed measured ordered moments by 0.4 μB on average, and gave an order to 9 of 22 that really have none. Its competing phases and elements may have used any of our builds. Put on one zero, their energies agreed within 0.13 meV per atom in nine of ten, but about one magnetic run in fifty ended in another state."}, "notes": ["The moments are spins alone, and a site's is that within a sphere whose radius is about 0.4 of its atom's shortest bond.", "A label such as F2 counts that element's sites, in the structure's order.", "Where the moments lie on non-metals, the gap in r²SCAN can be far narrower than a hybrid functional's."], "caution": "Some of these results are doubtful; see the notes after them.", "values": {"magnetic_order": "ferromagnetic", "kind_of_order_is_decided_in_this_method": false, "net_moment_μB_per_formula_unit": 1.0, "magnetisation_T": 0.1, "site_moments_μB": {"F2": 0.48, "F3": 0.48}, "list_of_orders": [{"order": "spins opposed in none of the F2–F3 pairs at 3.01 Å and all at 6.61 Å", "energy_meV_per_magnetic_atom": 0.0}, {"order": "parallel spins", "energy_meV_per_magnetic_atom": 0}, {"order": "spins opposed in half of the F2–F3 pairs at 3.01 Å and none at 6.61 Å", "energy_meV_per_magnetic_atom": 0.4}, {"order": "spins opposed in half of the F2–F3 pairs at 3.01 Å and all at 6.61 Å", "energy_meV_per_magnetic_atom": 0.4}]}, "structure": {"cell": {"a": 7.84, "b": 4.091, "c": 7.984, "beta": 119.46}, "sites": [["Cs", "2a", 0, 0, 0], ["Rb", "2a", 0.4294, 0, 0.5372], ["F", "2a", 0.2045, 0, 0.7593], ["F", "2a", 0.6372, 0, 0.3385], ["F", "2a", 0.8195, 0, 0.2399]], "relaxed_in": "r²SCAN", "starting_structure": "a calculated one from the Alexandria database"}, "ground_state": {"method": "r²SCAN", "program": "dft", "energy_above_hull_meV_per_atom": 27}, "notes_on_the_results": {"notes": ["By their coarse meshes of k-points, the list's energies can be several meV off.", "The lowest orders that were compared lie within 1 meV per magnetic atom of each other, so in this method the crystal would order only below about 10 K, if at all, unless other pairs of spins couple more strongly.", "The magnetic order is undecided, since the lowest states are too close to rank with confidence. One of them has opposed spins and no net moment, and the values are for another.", "This is the lowest state found from 25 collinear starts. The list's distances and energies, per magnetic atom, are from rougher runs with fewer k-points, on one structure close to the final one. The gap depends on the order: in r²SCAN and on the same k-points, another tied state, with opposed spins and no net moment, has a gap that is 0.09 eV wider. In the rougher runs, an opposed order at +0.7 meV per magnetic atom has a gap in r²SCAN that is 0.15 eV wider than parallel spins'. The list leaves out further states, from +0.7 up. The atoms that count as magnetic here are 2/3 of the F.", "Parallel spins gain 61 meV per magnetic atom by a distortion that changes the crystal's symmetry, to which an opposed order led."]}}